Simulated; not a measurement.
{"material": "amorphous Si₅₅Li₃₃Y₁₂ oxide", "nominal_atomic_percent": {"Li": 13.5, "O": 59.1, "Si": 22.49, "Y": 4.91}, "how_its_cells_were_made": "The learned potential PET-MAD-S 1.6 cooled 6 melts of about 98 atoms (starting temperature 3900 to 4300 K) at 110 to 120 K/ps, with its pressure corrected to DFT's, to 45% of their starting temperature, and then to 300 K in a few ps. VASP, in r²SCAN+rVV10 without spin, then relaxed each glass's atoms and volume at 0 K. Springs kept the hot anions from pairing. So fast a quench leaves more disorder than a real glass has, and the composition may really crystallise or unmix.", "cell": "Number 4 of 6. One cell's values scatter about the glass's.", "atoms_in_the_cell": {"Li": 13, "O": 58, "Si": 22, "Y": 5}, "structure": {"method": "A learned potential's quench, last relaxed in r²SCAN+rVV10 by our DFT code.", "cubic_cell_side_angstrom": 10.699, "positions_angstrom": {"Li": [[6.75, 6.73, 6.38], [2.15, 9.13, 4.51], [3.73, 6.5, 4.7], [1.1, 5.04, 1.04], [3.58, 6.19, 7.42], [6.41, 0.1, 4.79], [7.15, 8.53, 0.04], [8.45, 6.69, 3.35], [9.01, 5.85, 5.58], [1.53, 4.84, 6.62], [3.08, 0.05, 9.67], [7.94, 2.61, 8.56], [3.73, 5.26, 1.98]], "O": [[3.99, 1.78, 3.29], [0.4, 3.18, 7.18], [9.52, 2.23, 9.34], [8.07, 9.94, 0.87], [1.69, 5.37, 8.48], [1.54, 7.82, 3.2], [9.89, 6.18, 8.67], [2.75, 3.88, 1.02], [3.42, 9.08, 10.49], [8.37, 8.33, 9.33], [8.35, 8.49, 3.2], [1.57, 3.22, 4.23], [6.65, 9.18, 5.72], [3.52, 2.99, 9.38], [8.63, 7.4, 6.74], [4.59, 5.12, 3.76], [0.52, 5.31, 2.96], [10.59, 3.9, 0.25], [10.17, 9.99, 7.78], [5.5, 7.47, 9.78], [7.27, 0.71, 8.7], [0.36, 9.82, 0.3], [4.84, 7.17, 6.28], [7.2, 5.95, 4.66], [9.12, 0.14, 3.26], [3.29, 1.49, 6.19], [1.51, 1.31, 10.14], [4.96, 8.22, 3.91], [0.86, 6.71, 10.63], [1.9, 6.06, 5.16], [5.36, 3.42, 0.62], [1.14, 7.95, 8.23], [7.27, 6.1, 8.35], [6.86, 4.43, 2.6], [0.76, 9.1, 5.77], [10.06, 6.97, 4.52], [2.21, 10.24, 7.71], [6.83, 5.45, 0.16], [6.47, 10.28, 2.97], [3.6, 6.85, 1.03], [3.95, 9.65, 5.77], [3.65, 4.17, 6.94], [5.61, 8.51, 1.31], [9.96, 2.84, 2.96], [5.75, 2.75, 8.14], [3.8, 10.0, 2.49], [6.05, 3.67, 5.16], [10.0, 1.34, 0.92], [4.94, 5.12, 8.92], [7.98, 3.1, 0.64], [1.71, 0.66, 2.04], [4.67, 0.23, 8.02], [8.34, 3.04, 6.63], [6.38, 1.28, 6.23], [10.01, 1.57, 5.27], [3.86, 1.33, 0.7], [10.0, 4.22, 5.08], [7.73, 2.04, 4.19]], "Si": [[6.17, 4.92, 4.01], [4.44, 3.73, 8.24], [8.61, 7.12, 8.32], [8.03, 9.85, 2.44], [0.75, 6.57, 9.03], [6.01, 1.12, 7.86], [6.76, 4.07, 1.04], [3.82, 2.94, 0.34], [0.87, 6.62, 4.06], [4.45, 7.95, 0.25], [9.95, 2.95, 6.15], [5.22, 9.25, 2.69], [3.34, 0.86, 2.19], [0.87, 9.32, 7.37], [3.48, 0.09, 6.86], [0.26, 3.9, 3.73], [9.51, 2.73, 0.18], [5.19, 8.55, 5.55], [0.77, 0.64, 0.69], [9.27, 1.64, 3.81], [6.15, 6.01, 9.5], [7.14, 2.57, 5.59]], "Y": [[9.1, 10.45, 9.63], [1.1, 3.25, 9.21], [1.72, 8.26, 1.06], [3.57, 3.17, 4.86], [9.25, 8.86, 5.3]]}}, "density": {"method": "The volume that VASP's r²SCAN+rVV10 gave after the learned potential's quench.", "known_error": "It was 4% from the measured density (root mean square) in 45 oxide glasses and dense films.", "g_per_cm3": 2.82}, "thermal_conductivity": {"method": "Calculated by the harmonic theory of Allen and Feldman, in r²SCAN+rVV10 without spin, by our plane-wave PAW DFT code. That relaxed the cell's atoms again at its volume, to 0.003 eV/Å, and found its force constants by perturbation theory, at 500 eV and Γ. They were interpolated to 4×4×4 wavevectors, with the long-ranged forces of the Born charges. A mode's diffusivity sums its couplings to the others by the heat flux, and we gave that sum's delta function a Gaussian's standard deviation of 1.4 meV, which is four spacings of the lower half of the modes. The modes have Bose–Einstein statistics, and the structure is frozen at every temperature. Anharmonicity, the long free paths of sound waves, any electrons' heat and a film's interfaces are left out.", "known_error": "It usually reads low, and it failed its check on films. For about 55 bulk oxide glasses at room temperature, it gave a median 0.8 of the measured value, and 0.65 to 1.1 for eight in ten. About a quarter of those were measured as diffusivities, which we multiplied by our own heat capacities. For 19 oxide and nitride films the median was 0.8 too, but that range was 0.5 to 1.6, and it predicted the changes between one laboratory's films no better than assuming none. In–Zn and In–Ga–Zn oxides read 0.45 to 0.75, and no oxide of Hf or Zr could be checked. Other temperatures are nearly unchecked, and the cold values can be much lower still, as Si₃N₄'s was at 100 K.", "at_300_k_w_per_m_k": 0.873, "along_x_y_and_z_at_300_k_w_per_m_k": [0.961, 0.81, 0.849], "by_temperature_w_per_m_k": {"100 K": 0.448, "150 K": 0.614, "200 K": 0.729, "250 K": 0.812, "300 K": 0.873, "400 K": 0.957, "500 K": 1.01, "600 K": 1.04}}, "dielectric_response": {"method": "Perturbation theory in r²SCAN+rVV10 by our DFT code, on a shifted 2×2×2 mesh, with the ions' part from the harmonic modes at Γ. One soft mode can dominate that part in a cell.", "known_error": "These weren't themselves checked against measurements. In 356 oxide cells both constants were a median 2% above those of a method in VASP, whose static constant erred by about 25% against measured oxides. That one was 1.6 to 1.8 times too high for five of nine films with much La or Zr, and only 0.4 to 0.6 of the four highest measured constants, those of Nb₂O₅, SrTa₂O₆, LaLuO₃ and a bismuth borate.", "electronic_dielectric_constant": 2.56, "static_dielectric_constant": 7.53, "mean_born_charges_e": {"Li": 1.06, "O": -1.74, "Si": 3.14, "Y": 3.6}}, "run_times": ["r²SCAN+rVV10 relaxation, perturbation theory with a field and Allen–Feldman sums in our DFT code (98 atoms): 324 s on 16 vCPUs (AMD EPYC)."]}